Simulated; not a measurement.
{"property": "XPS core-level shifts at a defect", "host": "wurtzite ZnO", "formula": "ZnO", "space_group": "P6_3mc", "defect": "a vacancy of O next to a vacancy of Zn", "symbol": "v_O–v_Zn(0)", "charge": 0, "series": ["Core-level shifts of the host's atoms around native defects in wurtzite ZnO"], "method": "Every value is calculated by DFT, and not measured, in the plane-wave PAW program VASP 6.6.1. The cell has 140 sites, on a lattice from r²SCAN in our DFT code, with one mean-value k-point, a cutoff of 410 eV, a finer grid for the density than usual and the PAW files O and Zn. The start is the lowest state of this charge in an earlier search of many sites, shapes and spins, in r²SCAN and HSE06. Its relaxation is in the meta-GGA r²SCAN, as a closed shell. That state's bonds, charges and core levels are used to choose at most three atoms, within 5.5 Å of the defect. On that structure, r²SCAN, the screened hybrid HSE06 and the GGA PBEsol give each one's binding energy as the difference of two total energies (ΔSCF), without and with a whole core hole. Its electron leaves the cell, the valence electrons relax, and the atoms and the other core electrons are held. The hole has no spin, and there is no spin–orbit coupling. Such an energy holds a constant of the PAW file, so only its shift is given, from a reference in the same supercell. Our own code aligns each cell with the perfect one by its far atoms' core levels, and takes out the potential of a charged defect's images, as Kumagai and Oba's point charges (Phys. Rev. B 89, 195205) in the crystal's calculated static permittivity. Bader charges are from critic2, with the smooth valence density summed in the whole density's basins, so they can differ from all-electron ones. The warm-ups start from neutral atoms' density, which in a charged cell draws a harmless warning from VASP's mixer (BRMIX).", "definitions": "A positive shift is to a higher binding energy. It's that between two peaks of one sample, with one Fermi level, in the limit of few defects. A defect that moves the Fermi level also moves all the peaks together, which isn't counted. A charged defect's own potential is counted, with no screening by free carriers or by a nearby defect of the other sign. The initial-state part is from the Kohn–Sham core level in the ground state, and the screening part is the rest, which is negative where the electrons screen the hole better than at the reference. The final state is the one that an SCF with a closed shell reached, and there are no satellites, widths or intensities. Few atoms lie beside a dilute defect, so a shift doesn't show that its peak could be seen. A small v is a vacancy.", "lab_check": "This method missed its lab check, whose mark was a mean miss of 25%. On 36 shifts of a host's atom with one or two known bonds changed, r²SCAN's mean miss was 0.63 eV, or 56% of the measured shifts' mean size (59% in HSE06 and 52% in PBEsol). Of the 34 that were measured at 0.3 eV or more, it gave 33 the right sign and 1 almost no shift, but it gave the smaller shift of Si–H in silicon the wrong sign. All are lines of O, C, Si, Ge or As, so no metal's line was checked, and none was measured at a lone defect in a bulk crystal. They are of the same bond at a surface, at an interface or in a film, where its strain, screening and charge differ. Our shift was too large in 13 of the 14 where our defect was charged (mostly O–H), and too small in 15 of the 22 where it was neutral. On 6 shifts between two forms of a guest, mostly in heavily doped or implanted samples, r²SCAN's mean miss was 2.55 eV (89%), with every sign right. Most of that miss is from two shifts in SiO₂ between forms of opposite charge, which it made about 2.5 times too large.", "known_error": "In our tests in r²SCAN, a cell about twice as large moved 35 shifts at 16 charged defects by a mean 0.02 eV (1.5% of their mean size) and at most 0.08, and 12 shifts at 6 neutral ones by a mean 0.04 eV (6%) and at most 0.15, at a deep defect in silicon. A cutoff of 600 eV with harder PAW files for the light elements moved 20 shifts by a mean 0.01 eV (0.7%). Like atoms' core levels in the perfect cells differ by up to 0.04 eV, and mostly by under 0.01, so a shift of under 0.1 eV means little. Searching 61 defects again, with three times the random moves, found a lower state at 7 of their 183 stable charges (4%).", "lines": [{"line": "Zn 2p", "atom": "Zn5", "which": "the Zn whose bonds the defect changes most, or one of several such, which is on or near a site of its own, 2.4 Å from the nearest part of the defect", "neighbours_in_r²SCAN": "3 O at 1.89 to 1.90 Å", "Bader_charge_in_r²SCAN_e": 1.21, "against": "the line of Zn in the perfect crystal", "shift_eV": {"r²SCAN": 1.07, "HSE06": 1.18, "PBEsol": 0.99}, "agreement_between_methods": "The three methods agree on the sign. They span 0.19 eV, or 18% of their mean size.", "parts_in_r²SCAN_eV": {"initial_state": 1.27, "screening": -0.2}, "alignment_and_images_included_in_r²SCAN_eV": -0.11, "reference_sites_in_r²SCAN": [{"neighbours": "4 O at 1.97 to 1.98 Å", "Bader_charge_e": 1.27}]}, {"line": "O 1s", "atom": "O2", "which": "the O whose bonds the defect changes most, or one of several such, which is on or near a site of its own, 2.1 Å from the nearest part of the defect", "neighbours_in_r²SCAN": "3 Zn at 1.88 to 1.89 Å", "Bader_charge_in_r²SCAN_e": -1.24, "against": "the line of O in the perfect crystal", "shift_eV": {"r²SCAN": -1.18, "HSE06": -1.23, "PBEsol": -1.12}, "agreement_between_methods": "The three methods agree on the sign. They span 0.11 eV, or 9% of their mean size.", "parts_in_r²SCAN_eV": {"initial_state": -1.21, "screening": 0.03}, "alignment_and_images_included_in_r²SCAN_eV": -0.11, "reference_sites_in_r²SCAN": [{"neighbours": "4 Zn at 1.97 to 1.98 Å", "Bader_charge_e": -1.27}]}, {"line": "Zn 2p", "atom": "Zn10", "which": "of the Zn at and around the defect, the one with the largest negative initial-state shift, which is on or near a site of its own, 3.1 Å from the nearest part of the defect", "neighbours_in_r²SCAN": "4 O at 1.89 to 2.02 Å", "Bader_charge_in_r²SCAN_e": 1.27, "against": "the line of Zn in the perfect crystal", "shift_eV": {"r²SCAN": -0.47, "HSE06": -0.51, "PBEsol": -0.42}, "agreement_between_methods": "The three methods agree on the sign. They span 0.09 eV, or 19% of their mean size.", "parts_in_r²SCAN_eV": {"initial_state": -0.44, "screening": -0.03}, "alignment_and_images_included_in_r²SCAN_eV": -0.11, "reference_sites_in_r²SCAN": [{"neighbours": "4 O at 1.97 to 1.98 Å", "Bader_charge_e": 1.27}]}], "structure_in_r²SCAN": {"shape": "A 4-fold site of Zn is empty. A 4-fold site of O is empty. The two empty sites are 1.97 Å apart.", "largest_force_eV_per_Å": 0.04, "triplet_above_the_closed_shell_at_this_structure_and_k_point_eV": 1.85, "nearest_and_most_shifted_atoms": {"columns": "atom, x, y and z (Å from the defect's middle), Bader charge (e), and initial-state shift (eV; O 1s and Zn 2p) from its own site in the perfect crystal, or for one of the defect's own atoms from its reference", "rows": ["O1 -2.501 -0.555 -0.350 -1.24 -1.20", "O2 -0.780 2.450 -0.353 -1.24 -1.21", "O3 -0.787 0.463 2.496 -1.24 -1.19", "Zn4 2.748 0.699 0.455 +1.21 +1.27", "Zn5 0.773 -2.735 0.459 +1.21 +1.27", "Zn6 0.776 -0.449 -2.784 +1.22 +1.10", "Zn7 -2.398 -0.451 2.856 +1.28 -0.43", "Zn8 -0.802 2.315 2.864 +1.28 -0.43", "Zn9 -2.417 -0.459 -2.231 +1.27 -0.35", "Zn10 -3.958 0.458 0.306 +1.27 -0.44", "Zn11 -2.382 3.206 0.312 +1.27 -0.43", "Zn12 -0.813 2.334 -2.238 +1.27 -0.35", "Zn13 0.791 -0.460 2.917 +1.28 -0.23", "O14 2.430 0.482 -2.918 -1.27 +0.39", "O15 4.024 -0.470 -0.330 -1.27 +0.44", "Zn16 0.768 3.269 0.338 +1.27 -0.35"]}, "primitive_cell_Å": ["3.2354 0.0000 0.0000", "-1.6177 2.8020 0.0000", "0.0000 0.0000 5.2115"], "supercell_matrix": [[2, 4, -1], [1, -3, -1], [-4, -3, -1]], "nearest_image_Å": 12.4}, "run_times": ["r²SCAN relaxation in VASP, with core levels and a triplet's single point (138 atoms): 1,841 s on 16 vCPUs (AMD EPYC).", "r²SCAN relaxation of the perfect cell in VASP, with core levels (140 atoms): 606 s on 16 vCPUs (AMD EPYC).", "r²SCAN single point in VASP, and its Bader charges in critic2, 2 runs (138 to 140 atoms): 304 to 525 s each on 16 vCPUs (AMD EPYC, Intel Xeon).", "r²SCAN single points without a core hole and with each, in VASP, from a semilocal warm-up, 3 runs (138 to 140 atoms): 648 to 1,459 s each on 16 vCPUs (AMD EPYC).", "HSE06 single point without a core hole, in VASP, from a semilocal warm-up, 2 runs (138 to 140 atoms): 999 to 1,831 s each on 16 vCPUs (AMD EPYC, Intel Xeon).", "HSE06 single point with a core hole, in VASP, from a semilocal warm-up, 5 runs (138 to 140 atoms): 1,057 to 1,996 s each on 16 vCPUs (AMD EPYC, Intel Xeon).", "PBEsol single points without a core hole and with each, in VASP, from a semilocal warm-up, 3 runs (138 to 140 atoms): 512 to 792 s each on 16 vCPUs (AMD EPYC).", "PBEsol single point without a core hole, in VASP, from a semilocal warm-up (140 atoms): 241 s on 16 vCPUs (AMD EPYC)."]}